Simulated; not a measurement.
{"formula": "PN2H", "space_group": "P2_12_12_1", "property": "dielectric response", "method": {"name": "r²SCAN perturbation theory, at 0 K", "program": "dft"}, "notes": ["Harmonic stretches of bonds to H lie several per cent above the real ones.", "Any group that turns in the real crystal, and would add to the static permittivity, is held here in one orientation.", "The indices and the reflectance, at normal incidence, hold well below the gap and above the vibrations, and the polarisability is by Clausius and Mossotti's relation. A single permittivity is a mean over directions, and the single index and the reflectance follow from the mean electronic permittivity. The principal indices are listed lowest first, and the birefringence is their spread.", "Tensors have x along a and y in the plane of a and b, and a Born tensor is that of the atom at its site's listed position, with a row for each direction of the field. An element's sites are numbered in the structure's order.", "The listed frequencies are harmonic, at Γ and transverse, with each degenerate set given once. Stability away from Γ wasn't calculated.", "The static permittivity is for a cell that keeps its shape, so it leaves out any part from a piezoelectric strain.", "The remaining notes are on the crystal's structure and ground state.", "The gap in r²SCAN is typically 20 to 30% too narrow, by our tests."], "values": {"static_permittivity": 6.43, "electronic_permittivity": 3.53, "ionic_permittivity": 2.9, "refractive_index": 1.88, "principal_refractive_indices": [1.826, 1.874, 1.936], "birefringence": 0.109, "reflectance_below_the_gap": 0.093, "electronic_polarisability_Å3_per_formula_unit": 4.23, "static_permittivity_tensor": [[7.18, 0, 0], [0, 5.58, 0], [0, 0, 6.52]], "electronic_permittivity_tensor": [[3.75, 0, 0], [0, 3.34, 0], [0, 0, 3.51]], "born_charges_e": [{"site": "P", "mean": 3.87, "tensor": [[4.34, -0.82, 0.06], [0.79, 3.46, -0.18], [0.09, 0.06, 3.81]]}, {"site": "N1", "mean": -1.96, "tensor": [[-1.74, 0.11, 0.02], [0.01, -2.18, 0.94], [0.11, 0.86, -1.96]]}, {"site": "N2", "mean": -2.32, "tensor": [[-3.24, 0.04, 0.9], [0.07, -1.51, 0.01], [1.02, 0.12, -2.23]]}, {"site": "H", "mean": 0.41, "tensor": [[0.64, 0.07, 0.15], [0.14, 0.22, -0.01], [0.17, 0, 0.38]]}], "infrared_active_frequencies_cm-1": [254, 258, 334, 342, 378, 390, 434, 441, 466, 481, 504, 515, 524, 550, 563, 698, 729, 845, 864, 868, 936, 947, 988, 1005, 1173, 1181, 1251, 1347, 1363, 1377, 3417, 3418, 3419], "permittivity_that_each_adds": [0.45, 0.0, 0.01, 0.01, 0.03, 0.04, 0.04, 0.0, 0.0, 0.2, 0.09, 0.36, 0.35, 0.04, 0.04, 0.02, 0.0, 0.18, 0.0, 0.15, 0.16, 0.17, 0.02, 0.01, 0.33, 0.1, 0.0, 0.05, 0.04, 0.0, 0.0, 0.02, 0.0], "other_optical_frequencies_cm-1": [98, 111, 376, 413, 443, 545, 595, 794, 922, 1162, 1351, 3414], "highest_polar_longitudinal_frequency_cm-1": 3444}, "structure": {"cell": {"a": 4.682, "b": 4.697, "c": 7.045}, "sites": [["P", "4a", 0.0191, 0.2395, 0.3849], ["N", "4a", 0.1473, 0.4827, 0.2359], ["N", "4a", 0.2134, 0.8986, 0.9894], ["H", "4a", 0.1467, 0.5492, 0.6944]], "relaxed_in": "r²SCAN", "starting_structure": "a calculated one from the Materials Project"}, "ground_state": {"method": "r²SCAN", "program": "dft", "energy_above_hull_meV_per_atom": 0, "magnetic_order": "none"}, "notes_on_the_results": {"notes": ["Of the 2.90 that the ions add to the mean permittivity, 0.45 comes from the vibration at 254 cm⁻¹ (kinetic energy 93% N), 0.36 from that at 515 cm⁻¹ (54% N, 29% P and 17% H) and 0.35 from that at 524 cm⁻¹ (50% P and 45% N). The polar vibrations' mean frequency, weighted by what each adds and taken over inverse squares, is 470 cm⁻¹.", "The lowest optical vibration's kinetic energy is 71% N and 26% P, and the highest one's 93% H."], "on_the_method": {"known_error": "In our tests against measurements, in r²SCAN, electronic permittivities of main-group and closed-shell compounds were typically 4% too high (65 crystals), and static ones under 20 were 4% off (85, mostly measured at room temperature), but no tested crystal was molecular or hydrogen-bonded."}}, "run_times": {"this_property": ["r²SCAN DFPT Γ-point phonons, permittivity and Born charges with their ground state (16 atoms, 72 k-points, further k-points of its own for the field's response): 18 s on 16 vCPUs (AMD EPYC)."]}}